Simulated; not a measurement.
{"material": "amorphous Sb₁₇Sn₅Se₇₈", "nominal_atomic_percent": {"Sb": 17.0, "Se": 78.0, "Sn": 5.0}, "how_its_cells_were_made": "A learned potential (a NEP) cooled 6 melts of about 100 atoms (starting temperature 1200 K) at 0.7 K/ps, under 0.3 GPa, and another, PET-MAD, annealed them. VASP, in r²SCAN+rVV10 without spin, then relaxed each glass's atoms and volume at 0 K. The melts were cooled under a load, which was chosen to bring six trial glasses near their measured densities. So fast a quench leaves more disorder than a real glass has, and the composition may really crystallise or unmix.", "cell": "Number 4 of 6. One cell's values scatter about the glass's.", "atoms_in_the_cell": {"Sb": 16, "Se": 76, "Sn": 5}, "structure": {"method": "A learned potential's quench, last relaxed in r²SCAN+rVV10 by our DFT code.", "cubic_cell_side_angstrom": 14.451, "positions_angstrom": {"Sb": [[5.99, 2.19, 11.9], [2.52, 3.5, 5.26], [12.32, 10.69, 7.88], [7.9, 13.49, 2.03], [6.38, 0.79, 8.35], [11.61, 2.48, 6.56], [3.26, 14.36, 6.05], [1.1, 6.96, 12.49], [5.57, 8.65, 5.27], [1.47, 4.68, 8.57], [5.51, 9.95, 8.87], [4.95, 9.27, 12.61], [14.0, 12.01, 14.04], [8.53, 7.38, 11.68], [4.88, 10.71, 2.23], [8.44, 3.61, 8.61]], "Se": [[11.73, 2.16, 1.04], [1.82, 10.63, 8.06], [13.48, 11.92, 2.13], [13.83, 1.04, 3.92], [11.21, 11.97, 1.5], [4.99, 13.21, 7.58], [3.79, 5.72, 5.81], [6.1, 5.31, 5.86], [0.56, 0.89, 1.81], [2.07, 11.44, 14.37], [9.89, 6.38, 5.58], [5.66, 7.92, 10.52], [2.7, 1.5, 2.44], [13.65, 11.71, 9.89], [7.27, 9.05, 7.2], [10.54, 9.72, 1.44], [6.49, 5.29, 1.97], [2.15, 0.89, 12.03], [9.78, 2.14, 12.16], [5.68, 14.23, 3.2], [3.71, 7.36, 13.9], [3.18, 5.26, 10.48], [6.42, 5.34, 8.18], [8.23, 2.28, 1.37], [11.13, 12.9, 7.21], [2.63, 9.76, 11.13], [4.66, 2.08, 5.81], [9.09, 11.08, 10.06], [4.07, 13.15, 1.86], [12.93, 4.65, 7.1], [0.45, 6.13, 4.74], [9.77, 5.76, 9.21], [13.81, 4.92, 3.04], [11.26, 5.09, 13.93], [4.24, 0.21, 12.9], [7.48, 0.61, 14.34], [10.36, 9.41, 9.09], [9.1, 12.81, 13.23], [0.1, 3.19, 10.15], [14.14, 0.19, 7.48], [7.11, 11.24, 1.05], [1.2, 11.45, 5.98], [1.85, 1.0, 7.97], [14.26, 8.05, 0.04], [12.7, 0.48, 14.1], [5.49, 11.2, 4.68], [2.31, 11.88, 12.05], [12.05, 6.41, 2.5], [3.46, 8.93, 7.62], [10.98, 7.09, 12.81], [2.87, 3.84, 2.7], [4.42, 3.48, 13.57], [4.72, 2.34, 9.64], [14.09, 9.86, 5.11], [11.05, 2.05, 9.03], [11.61, 0.97, 3.03], [9.89, 10.77, 12.31], [11.74, 3.45, 12.26], [8.58, 11.89, 4.7], [7.48, 5.0, 12.06], [13.11, 9.68, 13.24], [2.01, 7.51, 3.63], [0.27, 7.03, 8.7], [10.88, 8.49, 5.33], [10.91, 12.52, 4.89], [0.54, 9.28, 3.03], [13.2, 14.02, 9.59], [7.11, 13.92, 10.53], [6.15, 3.0, 2.29], [7.33, 8.15, 13.93], [13.24, 6.86, 10.53], [7.21, 8.08, 3.31], [5.05, 13.02, 11.31], [10.07, 5.55, 3.32], [9.11, 3.33, 6.11], [0.74, 4.76, 13.8]], "Sn": [[5.91, 5.84, 13.95], [12.05, 4.52, 9.62], [2.14, 3.53, 12.05], [11.09, 14.22, 12.07], [9.21, 9.59, 3.68]]}}, "density": {"method": "The volume that VASP's r²SCAN+rVV10 gave after the learned potential's quench.", "known_error": "It was about 4% under the measured density in 32 chalcogenide glasses and films.", "g_per_cm3": 4.7}, "thermal_conductivity": {"method": "Calculated by the harmonic theory of Allen and Feldman, in r²SCAN+rVV10 without spin, by our plane-wave PAW DFT code. That relaxed the cell's atoms again at its volume, to 0.003 eV/Å, and found its force constants by perturbation theory, at 300 eV and Γ. They were interpolated to 4×4×4 wavevectors, with the long-ranged forces of the Born charges. A mode's diffusivity sums its couplings to the others by the heat flux, and we gave that sum's delta function a Gaussian's standard deviation of 0.35 meV, which is four spacings of the lower half of the modes. The modes have Bose–Einstein statistics, and the structure is frozen at every temperature. Anharmonicity, the long free paths of sound waves, any electrons' heat and a film's interfaces are left out.", "known_error": "It usually reads low, and it failed its check on changes. For about 35 chalcogenide glasses and films at room temperature, it gave a median of about 0.75 of the measured value, and 0.6 to 1.15 for eight in ten. Most bulk selenides read about 0.7, as did Ge₂Sb₂Te₅, the best-measured film, while one laboratory's films and two Te-rich glasses mostly read high. It followed the changes among bulk Ge–Ga–Se glasses, but among like tellurides it did worse than assuming none. Other temperatures are unchecked, and many such glasses soften or crystallise below 600 K.", "at_300_k_w_per_m_k": 0.132, "along_x_y_and_z_at_300_k_w_per_m_k": [0.143, 0.138, 0.115], "by_temperature_w_per_m_k": {"100 K": 0.121, "150 K": 0.127, "200 K": 0.13, "250 K": 0.131, "300 K": 0.132, "400 K": 0.133, "500 K": 0.133, "600 K": 0.133}}, "run_times": ["r²SCAN+rVV10 relaxation, perturbation theory with a field and Allen–Feldman sums in our DFT code (97 atoms): 988 s on 16 vCPUs (AMD EPYC)."]}